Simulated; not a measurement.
{"formula": "K2SrCdBi2", "space_group": "Pmc2_1", "property": "band gap", "method": {"name": "HSE06, without phonons or spin–orbit coupling, but for the values that name the coupling", "program": "dft", "known_error": "In our tests on 27 semiconductors to which it gave under 1 eV, HSE06 missed the measured gap by 0.2 eV on average."}, "notes": ["The change that spin–orbit coupling makes to the gap is from HSE06 made self-consistent with it.", "In our tests on 16 gaps under 4 eV, HSE06 with the coupling was 0.2 eV narrower than measured on average, and it can be 1 eV narrower in an ionic crystal."], "caution": "Some of these results are doubtful; see the notes after them.", "values": {"band_gap_eV": 0.22, "gap_type": "direct", "valence_top_at": "Γ", "conduction_bottom_at": "Γ", "least_direct_gap_eV": 0.22, "band_gap_with_spin_orbit_eV": 0.0}, "structure": {"cell": {"a": 5.033, "b": 10.001, "c": 8.319}, "sites": [["K", "2a", 0, 0.1631, 0], ["K", "2b", 0.5, 0.0756, 0.3155], ["Sr", "2a", 0, 0.4559, 0.347], ["Cd", "2b", 0.5, 0.3239, 0.6921], ["Bi", "2a", 0, 0.1821, 0.59], ["Bi", "2b", 0.5, 0.3882, 0.0629]], "relaxed_in": "r²SCAN+rVV10", "starting_structure": "a calculated one, made by putting other elements into a structure from the Materials Project or the Crystallography Open Database and relaxing it with the learned potential PET-OMat"}, "ground_state": {"method": "r²SCAN+rVV10", "program": "dft", "energy_above_hull_meV_per_atom": 0, "band_gap_eV": 0.14, "band_gap_with_spin_orbit_eV": 0.0, "magnetic_order": "none"}, "notes_on_the_results": {"notes": ["With the coupling, any gap is under 0.05 eV."]}, "run_times": {"this_property": ["HSE06 single point (12 atoms, 32 k-points): 33 s on 16 vCPUs (Intel Xeon).", "HSE06 single point with band energies, 11 runs (12 atoms): from 27 s (32 k-points, bands at 4 k-points) to 98 s (45 k-points, bands at 7 k-points) on 16 vCPUs, summing to 9.8 min.", "HSE06+SOC single point with band energies (12 atoms, 45 k-points, bands at 1 k-point): 6.7 min on 16 vCPUs (Intel Xeon).", "Together these used 4.5 vCPU-hours."]}}